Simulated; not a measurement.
{"formula": "MoSe2", "space_group": "P6_3/mmc", "property": "a dopant's or impurity's charge states, levels and formation energy", "of": {"defect": "interstitial Pt"}, "series": ["Guests between the atoms in MoSe2 (P6_3/mmc)", "Pt between the atoms in different crystals"], "results": {"r²SCAN+rVV10": {"method": {"name": "r²SCAN+rVV10 supercell at one k-point, searched from several starting structures in PBEsol, corrected for its size, and set against HSE06's band edges, with the energies of the states that are stable or nearly so from a larger supercell of 114 atoms at four k-points", "program": "VASP 6.6.1 for the supercells and the alignment of the band edges, and our DFT code for the host's permittivities, gap in HSE06 and competing phases, with our own scripts for the search, the relaxations and the size correction", "known_error": "As it's run here, against 10 measured levels of interstitials (all in Si or Ge), this method was 0.08 eV off on average, or 7% of the gap (18% at worst), where guessing mid-gap is 27% off. Any that it didn't find in the gap (2) count as at its edge. That passed our mark. As it's run here, against 33 measured levels of 4d and 5d metals on a site (21 in Si or Ge), this method was 0.18 eV off on average, or 14% of the gap (35% at worst), and mostly too high, where guessing mid-gap is 26% off. Any that it didn't find in the gap (5) count as at its edge. That passed our mark. The tests of the method as it's run here weren't blind: the calculation, and our rules for which values count, were refined after results on those cases had been seen, though nothing was fitted to them. Formation energies were checked only for 8 interstitial 3d metals in Si, and were 0.43 eV (16%) from measured ones on average, and mostly too low.", "formation_energies": "They are VASP's, all lowered by 0.01 eV, which is our DFT code's difference from it on single points at a charge of 0, each with its own elements. That is because VASP's PAW files here are lighter."}, "values": {"host_band_gap_in_HSE06_eV": 1.39, "stable_charges": [0], "further_charges_may_be_stable": true, "transition_levels": [], "formation_energy_with_fermi_level_at_valence_band_top_eV": {"+2": 2.54, "+1": 2.2, "0": 2.08, "-1": 4.07}, "formation_energy_with_fermi_level_in_mid_gap_eV": 2.08, "growth_for_these_energies": {"favours_the_defect": "most", "chemical_potentials_from_elements_at_0_K_eV": {"Pt": -0.12}, "in_equilibrium_with": ["solid MoPt₄ (structure by analogy)", "solid Pt₅Se₄ from the Materials Project"]}}, "bader_charges": {"method": "Bader's partition of r²SCAN+rVV10's density in our DFT code, on VASP's structures and spins, in units of e. They are usually much smaller than formal charges.", "by_the_cell's_charge": {"0": {"guest": -0.19, "nearest_neighbours": [{"element": "Mo", "count": 1, "mean_charge": 1.04, "in_the_perfect_crystal": 1.07}, {"element": "Se", "count": 4, "mean_charge": -0.45, "in_the_perfect_crystal": -0.53}]}}}, "second_code": {"method": "Our DFT code repeated the stable states in r²SCAN+rVV10 as single points on VASP's structures and spins, with its own PAW files and its own energies of the elements. It then searched each for a lower electronic state, with the spin free and the atoms held. The structures, the band edges, any change in a larger supercell and any hydrogen-like estimate are taken from the first calculation, so those aren't checked.", "formation_energy_from_the_elements_in_mid_gap": {"VASP_eV": 1.96, "dft_eV": 1.96, "difference_as_percent": -0.3}, "search_by_charge": {"0": "It found no state more than 0.05 eV lower."}}}, "HSE06": {"method": {"name": "HSE06 supercell at one k-point, with the atoms relaxed from where r²SCAN+rVV10 left them after a search in PBEsol, and corrected for its size, with r²SCAN+rVV10's changes of energy in a larger supercell of 114 atoms at four k-points", "program": "Our DFT code, after the semilocal runs in VASP 6.6.1, with our own scripts for the search, the relaxations and the size correction", "known_error": "As it's run here, against 9 measured levels of interstitials (all in Si or Ge), this method was 0.13 eV off on average, or 12% of the gap (28% at worst), where guessing mid-gap is 26% off. Any that it didn't find in the gap (2) count as at its edge. That missed our pass mark, since it lacked over a fifth of the levels. It gave no value for 1 more. As it's run here, against 33 measured levels of 4d and 5d metals on a site (21 in Si or Ge), this method was 0.12 eV off on average, or 10% of the gap (32% at worst), and mostly too high, where guessing mid-gap is 26% off. Any that it didn't find in the gap (6) count as at its edge. That passed our mark. The tests of the method as it's run here weren't blind: the calculation, and our rules for which values count, were refined after results on those cases had been seen, though nothing was fitted to them."}, "values": {"host_band_gap_eV": 1.41, "stable_charges": [0], "further_charges_may_be_stable": true, "transition_levels": []}}, "DD-RSH-CAM": {"method": {"name": "DD-RSH-CAM supercell at one k-point, with the atoms relaxed from where r²SCAN+rVV10 left them after a search in PBEsol, and corrected for its size, with r²SCAN+rVV10's changes of energy in a larger supercell of 114 atoms at four k-points", "program": "Our DFT code, after the semilocal runs in VASP 6.6.1, with our own scripts for the search, the relaxations and the size correction", "known_error": "As it's run here, against 9 measured levels of interstitials (all in Si or Ge), this method was 0.23 eV off on average, or 20% of the gap (54% at worst), and mostly too high, where guessing mid-gap is 26% off. Any that it didn't find in the gap (2) count as at its edge. That missed our pass mark, since it lacked over a fifth of the levels. It gave no value for 1 more. As it's run here, against 31 measured levels of 4d and 5d metals on a site (21 in Si or Ge), this method was 0.17 eV off on average, or 13% of the gap (32% at worst), and mostly too high, where guessing mid-gap is 25% off. Any that it didn't find in the gap (6) count as at its edge. That passed our mark. It gave no value for 2 more. The tests of the method as it's run here weren't blind: the calculation, and our rules for which values count, were refined after results on those cases had been seen, though nothing was fitted to them."}, "values": {"host_band_gap_eV": 1.38, "stable_charges": [0], "further_charges_may_be_stable": true, "transition_levels": []}}}, "agreement": "The functionals r²SCAN+rVV10, HSE06 and DD-RSH-CAM agree that this defect stays neutral, with no donor or acceptor level. Further charges may be stable in each. These results aren't independent: the hybrids start from r²SCAN+rVV10's structures and spins, or from each other's, and try no other charge, and r²SCAN+rVV10 takes HSE06's band edges.", "formation_energy_from_the_elements_in_mid_gap": {"about": "The guest comes from its element at 0 K, and any atom that it replaces returns to its own, so no compound limits their chemical potentials. The Fermi level is in the middle of HSE06's gap, and each method has its own lowest charge there. The elements have r²SCAN's structures and magnetic orders in each method, but for weak moments and moves worth under 0.05 eV, and any change that r²SCAN found in a larger supercell is added in each. Unless it's noted otherwise, the r²SCAN and rev-vdW-DF2 values are VASP's, shifted by our DFT code's difference from it on single points in r²SCAN. The HSE06 value comes from the same code and supercells as its levels, with no dispersion forces. The rev-vdW-DF2 value comes from single points in VASP on r²SCAN's structures and spins, at each charge within 0.5 eV of the lowest in r²SCAN. HSE06's and rev-vdW-DF2's formation energies haven't been checked against measurements. HSE06's value rests on elemental Pt, and a hybrid is poorly suited to a metal with partly filled d bands.", "r²SCAN+rVV10": {"program": "VASP, shifted towards our DFT code", "charge": 0, "energy_eV": 1.96}, "HSE06": {"program": "our DFT code", "charge": 0, "energy_eV": 1.72, "by_charge_with_fermi_level_at_valence_band_top_eV": {"0": 1.72}}, "rev-vdW-DF2": {"program": "VASP, shifted towards our DFT code", "charge": 0, "energy_eV": 2.02}, "agreement": {"on_the_sign": "they agree", "spread_eV": 0.3, "spread_as_percent_of_the_mean_size": 16}}, "explaining_quantities": {"about": "These are for the first supercell, and the charges that came out stable, except those whose energy is only an estimate. Each functional relaxes from the last one's structure, and stops once it's predicted to gain under 8 meV more (16 in r²SCAN, after its first step), so distances may be a few hundredths of an Å off its own minimum, or still the last one's. One k-point can split bonds that should be equal, by as much as 6% for a soft centre in a narrow gap, and so a splitting of that size doesn't show a real distortion. A guest's move off its site may be false too. Orbitals are Kohn–Sham ones at the supercell's one k-point, which misses the band edges, and count from that functional's own valence-band top with no correction for the cell's charge, so they aren't transition levels. The nearest atoms needn't all be bonded.", "host_band_edges_on_r²SCAN+rVV10's_structure_with_the_mean_potentials_aligned": {"r²SCAN+rVV10": {"valence_band_top_eV": 0.0, "conduction_band_bottom_eV": 0.98}, "HSE06": {"valence_band_top_eV": -0.24, "conduction_band_bottom_eV": 1.15}}, "host_static_permittivity_in_r²SCAN_principal_values": [6.8, 16.4, 16.4], "r²SCAN+rVV10": {"moments_and_shares": "within VASP's atomic spheres", "by_charge": {"0": {"nearest_atoms_Å": {"Se": [2.31, 2.4, 2.42, 2.42], "Mo": [2.81]}, "largest_move_of_a_host_atom_Å": 0.22, "the_cell's_moment_μB": 0, "highest_filled_orbital": {"eV": -0.03, "percent_on_the_guest": 12}, "lowest_empty_orbital": {"eV": 1.24, "percent_on_the_guest": 1}}}}, "HSE06": {"moments_and_shares": "Hirshfeld's and Voronoi's, in our DFT code", "by_charge": {"+1": {"is_settled": false, "nearest_atoms_Å": {"Se": [2.32, 2.4, 2.41, 2.41], "Mo": [2.79]}, "largest_move_of_a_host_atom_Å": 0.19, "the_cell's_moment_μB": 1, "moment_on_the_guest_μB": 0.17, "highest_filled_orbital": {"eV": -0.18, "percent_on_the_guest": 7}, "lowest_empty_orbital": {"eV": 0.29, "percent_on_the_guest": 14}}, "0": {"nearest_atoms_Å": {"Se": [2.31, 2.41, 2.42, 2.42], "Mo": [2.78]}, "largest_move_of_a_host_atom_Å": 0.21, "the_cell's_moment_μB": 0, "highest_filled_orbital": {"eV": -0.02, "percent_on_the_guest": 12}, "lowest_empty_orbital": {"eV": 1.69, "percent_on_the_guest": 1}}}}, "DD-RSH-CAM": {"moments_and_shares": "Hirshfeld's and Voronoi's, in our DFT code", "by_charge": {"+1": {"is_settled": false, "nearest_atoms_Å": {"Se": [2.32, 2.41, 2.42, 2.42], "Mo": [2.8]}, "largest_move_of_a_host_atom_Å": 0.2, "the_cell's_moment_μB": 1, "moment_on_the_guest_μB": 0.16, "highest_filled_orbital": {"eV": -0.17, "percent_on_the_guest": 6}, "lowest_empty_orbital": {"eV": 0.33, "percent_on_the_guest": 13}}, "0": {"nearest_atoms_Å": {"Se": [2.32, 2.41, 2.43, 2.43], "Mo": [2.79]}, "largest_move_of_a_host_atom_Å": 0.22, "the_cell's_moment_μB": 0, "highest_filled_orbital": {"eV": -0.02, "percent_on_the_guest": 11}, "lowest_empty_orbital": {"eV": 1.67, "percent_on_the_guest": 1}}}}}, "structure": {"host": {"relaxed_in": "r²SCAN+rVV10", "relaxed_by": "our DFT code", "cell": {"a": 3.305, "c": 13.093}, "sites": [["Mo", "2c", "1/3", "2/3", 0.25], ["Se", "4f", "1/3", "2/3", 0.6234]], "starting_structure": "a calculated one from the Materials Project"}, "defect_in_r²SCAN+rVV10": {"supercell_vectors_Å": [[9.916, 0.0, 0.0], [4.958, 8.588, 0.0], [0.0, 0.0, 13.093]], "the_16_nearest_atoms_from_the_guest_by_charge_Å": {"0": [["Se", 0.02, 0.01, -2.31], ["Se", -1.8, -1.03, 1.21], ["Se", 1.83, -1.01, 1.21], ["Se", 0.03, 2.1, 1.21], ["Mo", 0.01, 0.01, 2.81], ["Se", -1.64, -2.84, -2.15], ["Se", -3.28, 0.0, -2.15], ["Se", 1.68, -2.84, -2.15], ["Se", -1.62, 2.88, -2.15], ["Se", 3.32, 0.01, -2.15], ["Se", 1.66, 2.87, -2.15], ["Se", 0.02, -3.8, 1.24], ["Se", -3.29, 1.93, 1.24], ["Se", 3.34, 1.93, 1.24], ["Mo", -1.67, -0.96, -3.85], ["Mo", 1.72, -0.96, -3.85]]}}}, "notes": {"on all the methods": ["Charges from +4 to −2 were calculated, in a supercell of 54 atoms whose images lie 9.9 Å apart. There, at one mean-value k-point, away from Γ, VASP relaxed 113 defect structures with PBEsol, and then, with r²SCAN+rVV10, the best at each charge that the defect held. A relaxation stops, often at its first step in the second functional, once it is predicted to gain under 4 meV more in the first or 8 meV in the second (16 after its first step), and that gain is counted. One that runs out of steps may have up to 50 meV left. The size correction (after Kumagai and Oba) uses a static permittivity of 6.8 to 16.4 by axis. That correction takes the crystal as uniform, and served for the search's comparisons of sites, structures and spins in PBEsol and r²SCAN+rVV10, and for relaxation energies. For the formation energies and levels it was then replaced, in each functional and supercell, by a like correction for a Gaussian charge in a stack of dielectric slabs, one for each layer, with 0.6 Å of vacuum between them and the same overall permittivities. That includes a dipole across the nearest gap between layers, whose size was matched to the far atoms' potentials. None of the tests against measurements used the slabs. Of the structures in PBEsol, 84 began from random places, at charges of +2, +1, 0 and −2, and eight of these came to no usable end. An earlier best structure at each such charge was also relaxed further in PBEsol, towards a tolerance of 0.2 meV. Where PBEsol left other forms near the best there, the lowest few were relaxed in r²SCAN+rVV10 too. Last, four in PBEsol began from the best structure of a nearby charge. That stage found no clearly lower state that is counted.", "Only its likeliest places and some random ones were calculated, so a lower one may have been missed.", "A guest that takes a host atom's site, and leaves that atom between the others, can count as this defect too, but the search often misses such forms. The values aren't compared with those of the two as separate defects, which may cost less.", "Only the nearest neighbours are listed, so longer bonds may be left out.", "Every value leaves out spin–orbit coupling, which in r²SCAN+rVV10 hardly changes the host's gap. It is strong in the 5d shell of Pt, so any level or spin that involves that shell is less sure.", "The host was relaxed with its symmetry kept. On a coarser k-mesh that both codes took, VASP's gap with the supercell's PAW files differs from our DFT code's in HSE06 by −0.001 eV (−0.1%), and in DD-RSH-CAM by +0.014 eV (+1.0%).", "DD-RSH-CAM's share of exact exchange comes from the electronic permittivity in r²SCAN, and wasn't made self-consistent. Fitted to the screening in the random-phase approximation on r²SCAN's bands, its inverse range is 1.35 Å⁻¹.", "The search can still miss a lower structure. In 91 settled defects of a random sample, twelve further random starting structures at each charge that they held lowered the least energy at some Fermi level by over 0.1 eV in 11, in r²SCAN's first supercell. The median of those falls was 0.4 eV (17% of the gap), and the largest 1.9 eV. Counting unstable charges too, 27 of 424 states fell by over 0.1 eV. This record's search had one more round than was tested there, and how often that still misses a structure wasn't measured.", "To scale any error here, 0.1 eV is 7.2% of this crystal's gap in HSE06. The tests and other runs of ours that the methods' notes cite mostly used earlier builds of the programs."], "on r²SCAN+rVV10": ["Aligned by the mean electrostatic potential, HSE06's valence-band top lies 0.24 eV below r²SCAN+rVV10's, and its conduction-band bottom 0.18 eV above r²SCAN+rVV10's, whose gap is 0.98 eV with the supercell's settings. Unless it is said below, a deep level stays put while those edges move, so its depth changes by that edge's shift.", "With r²SCAN+rVV10, VASP also relaxed the states that are stable or nearly so in a larger supercell, of 114 atoms whose images lie 14.4 Å apart, and corrected them likewise. That changed their energies by −0.02 eV at +2, +0.02 eV at +1 and +0.01 eV at 0. In that cell they and the perfect crystal were last relaxed with four k-points in place of one, which by itself changed their energies by up to 0.01 eV, except that a state with a trapped or a widely spread carrier kept one, and takes that change from a state without it. The results include those changes, while the structures are the first cell's. Any other charge takes the change of the nearest one that was repeated. Counting from the valence-band top, the first cell alone gave no level in the gap.", "The defect is neutral at every Fermi level, with no level in the gap. No positive state was found to be stable in the gap (though the crossing (+1/0) lies only 0.12 eV inside the valence band).", "At a charge of 0, it has 4 Se at 2.31 to 2.42 Å and 1 Mo at 2.81 Å.", "From its element at 0 K, whatever else that would form, it costs 0.12 eV less.", "Each layer's mean position in its plane was held, since in a supercell one defect can make whole layers slide, as it couldn't in a large crystal. Where Pt has a partly filled d or f shell, its levels are less sure, since r²SCAN misplaces such a shell. At a charge of +1 the defect misses being stable only because an empty level with a wide orbital is taken to move with the valence-band top. If that level is really the defect's own, the defect may turn positive in the gap after all. No sure result came of the search for a distortion that traps an electron at a charge of +2, so a lower state at a charge of +1 may have been missed.", "These numbers aren't settled, and are only for information. With the Fermi level at the valence-band top, the formation energy came out at 5.86 eV at a charge of −2.", "At a charge of +2 and +1, where it isn't stable, the last carriers may be the band's own, which only so small a cell holds near the defect.", "The chemical potentials rest on energies at 0 K in r²SCAN+rVV10, by our DFT code, of the elements, the host and any competing phases, each relaxed within its symmetry and searched for lower magnetic states in small cells. Those phases were picked from lists of known and predicted crystals by earlier calculations and learned potentials' estimates, so one may have been missed. Unmeasured cells that seem to be only the host with a little of the guest weren't counted.", "The potentials depend on a compound of which our lists have no measured structure. If it isn't really so stable, the defect would usually cost less."], "on HSE06": ["Our DFT code then relaxed the perfect cell and five of the defect's structures in HSE06, on the same lattice but without dispersion forces. The perfect cell's atoms moved by up to 0.02 Å, which gained 0.16 eV, and the defect's structures were given the same moves beforehand. The valence-band top and the gap of 1.41 eV are HSE06's by our DFT code for the crystal's own cell, whose atoms were relaxed likewise, but on a k-mesh and with its symmetry kept. That widened the gap by 0.02 eV.", "A charge of +1 isn't counted, since its last carriers may belong to the host, and stay near the defect only in so small a cell. But it may be a real state of the defect.", "At each structure's end our DFT code searched for a lower electronic state, with the net spin free. The atoms were held in that search, so it can miss a state that is lower only once they have moved. For the states that count it found none more than 0.03 eV lower.", "With r²SCAN+rVV10, VASP also relaxed the states that are stable or nearly so in a larger supercell, of 114 atoms whose images lie 14.4 Å apart, and corrected them likewise. That changed their energies by −0.02 eV at +2, +0.02 eV at +1 and +0.01 eV at 0. In that cell they and the perfect crystal were last relaxed with four k-points in place of one, which by itself changed their energies by up to 0.01 eV, except that a state with a trapped or a widely spread carrier kept one, and takes that change from a state without it. HSE06 wasn't run in that cell, and its energies at those charges are given the same changes. Any other charge takes the change of the nearest one that was repeated.", "As the Fermi level rises through the gap, the defect's charge seems to go from +1 to 0. (+1/0) isn't settled, and came out 0.04 eV above the valence-band top and 1.37 eV below the conduction-band bottom. No negative state was found to be stable in the gap.", "Counting from the valence-band top, the study from r²SCAN+rVV10's energies, in HSE06's gap of 1.39 eV on r²SCAN's structure, has no level in the gap.", "At a charge of +1, with one unpaired electron and 63% of the atoms' spin on one Pt and seven Mo, it has 4 Se at 2.32 to 2.41 Å and 1 Mo at 2.79 Å. At a charge of 0, it has 4 Se at 2.31 to 2.42 Å and 1 Mo at 2.78 Å.", "The defect's own relaxation in HSE06 gained 0.02 eV at +2, 0.01 eV at +1, 0.01 eV at 0, 0.00 eV at −1 and 0.01 eV at −2.", "Each layer's mean position in its plane was held, since in a supercell one defect can make whole layers slide, as it couldn't in a large crystal. Where Pt has a partly filled d or f shell, its levels are less sure, since its starting structures and spins come from semilocal functionals, and a hybrid too can misplace such a shell. No sure result came of the search for a distortion that traps an electron at a charge of +2, so a lower state at a charge of +1 may have been missed."], "on DD-RSH-CAM": ["Our DFT code then relaxed the perfect cell and five of the defect's structures in DD-RSH-CAM, on the same lattice but without dispersion forces. The perfect cell's atoms moved by up to 0.02 Å, which gained 0.14 eV, and the defect's structures were given the same moves beforehand. The valence-band top and the gap of 1.38 eV are DD-RSH-CAM's by our DFT code for the crystal's own cell, whose atoms were relaxed likewise, but on a k-mesh and with its symmetry kept. That widened the gap by 0.02 eV. DD-RSH-CAM's share of exact exchange falls from 100% at short range to 8% at long range, which is the inverse of the crystal's electronic permittivity, and is half way between at 0.4 Å. Where a band edge is made of d levels whose shell isn't full, DD-RSH-CAM's gap can be far too wide: by 1 to 3 eV in the monoxides from MnO to NiO (Liu et al., 2020, J. Phys.: Condens. Matter 32, 015502). In our tests it is 0.7 eV too wide in TiO₂, whose shell is empty, and in LiCoO₂, whose cobalt has no moment, it is 6.5 eV where HSE06 gives 4.2.", "A charge of +1 isn't counted, since its last carriers may belong to the host, and stay near the defect only in so small a cell. But it may be a real state of the defect.", "At each structure's end our DFT code searched for a lower electronic state, with the net spin free. The atoms were held in that search, so it can miss a state that is lower only once they have moved. For the states that count it found none more than 0.03 eV lower.", "With r²SCAN+rVV10, VASP also relaxed the states that are stable or nearly so in a larger supercell, of 114 atoms whose images lie 14.4 Å apart, and corrected them likewise. That changed their energies by −0.02 eV at +2, +0.02 eV at +1 and +0.01 eV at 0. In that cell they and the perfect crystal were last relaxed with four k-points in place of one, which by itself changed their energies by up to 0.01 eV, except that a state with a trapped or a widely spread carrier kept one, and takes that change from a state without it. DD-RSH-CAM wasn't run in that cell, and its energies at those charges are given the same changes. Any other charge takes the change of the nearest one that was repeated.", "As the Fermi level rises through the gap, the defect's charge seems to go from +1 to 0. (+1/0) isn't settled, and came out 0.06 eV above the valence-band top and 1.33 eV below the conduction-band bottom. No negative state was found to be stable in the gap.", "Counting from the valence-band top, the study from r²SCAN+rVV10's energies, in HSE06's gap of 1.4 eV, has no level in the gap.", "At a charge of +1, with one unpaired electron and 63% of the atoms' spin on one Pt and seven Mo, it has 4 Se at 2.32 to 2.42 Å and 1 Mo at 2.80 Å. At a charge of 0, it has 4 Se at 2.32 to 2.43 Å and 1 Mo at 2.79 Å.", "At a charge of −2 it can rearrange, but the best such structure that was found misses being stable by 0.76 eV where it comes nearest: it has 6 Se at 2.57 Å.", "The defect's own relaxation in DD-RSH-CAM gained 0.01 eV at +2, 0.01 eV at +1, 0.01 eV at 0, 0.00 eV at −1 and 0.00 eV at −2.", "Each layer's mean position in its plane was held, since in a supercell one defect can make whole layers slide, as it couldn't in a large crystal. Where Pt has a partly filled d or f shell, its levels are less sure, since its starting structures and spins come from semilocal functionals, and a hybrid too can misplace such a shell. No sure result came of the search for a distortion that traps an electron at a charge of +2, so a lower state at a charge of +1 may have been missed."]}, "run_times": ["HSE06 single point, with a search for lower states, in our DFT code (54 atoms): 570 s on 8 vCPUs (AMD EPYC).", "HSE06 relaxation, with a search for lower states, in our DFT code, 6 runs (54 to 55 atoms): 230 to 4,796 s each on 8 vCPUs (AMD EPYC, Intel Xeon).", "HSE06 band edges of the host in our DFT code, 2 runs (6 atoms): 6 to 7 s each on 16 vCPUs (AMD EPYC, Intel Xeon).", "HSE06 relaxation of the host's own cell in our DFT code (6 atoms): 10 s on 8 vCPUs (AMD EPYC).", "DD-RSH-CAM single point, with a search for lower states, in our DFT code (54 atoms): 1,022 s on 8 vCPUs (Intel Xeon).", "DD-RSH-CAM relaxation, with a search for lower states, in our DFT code, 6 runs (54 to 55 atoms): 297 to 6,500 s each on 8 vCPUs (AMD EPYC, Intel Xeon).", "DD-RSH-CAM band edges of the host in our DFT code, 2 runs (6 atoms): 10 to 11 s each on 16 vCPUs (Intel Xeon).", "DD-RSH-CAM relaxation of the host's own cell in our DFT code (6 atoms): 13 s on 8 vCPUs (AMD EPYC).", "HSE06 single point of a reference in our DFT code (1 atoms): 9 s on 8 vCPUs (AMD EPYC).", "r²SCAN+rVV10 single point, with a search for lower states, in our DFT code, 2 runs (54 to 55 atoms): 154 to 178 s each on 8 vCPUs (AMD EPYC, Intel Xeon).", "r²SCAN+rVV10 single point of a reference in our DFT code (1 atoms): 4 s on 8 vCPUs (AMD EPYC)."]}